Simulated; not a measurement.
{"formula": "Fe(SeO3)F", "space_group": "P2_1/c", "property": "surface energy and band edges", "of": {"face": "(0 0 1)", "termination": "O, with Se at 1.49 Å beneath it as cut"}, "method": {"name": "r²SCAN+U (U = 2.5 eV on Fe) on a slab, with HSE06 for the band edges that are marked so", "program": "dft", "known_error": "Magnets with a gap are untested, and on ten faces of other crystals ionisation energies were on average 0.8 eV too low in r²SCAN and 0.4 eV off in HSE06, and up to 1.7 and 1.1 too low. No slab in those tests had a U."}, "notes": ["The slab was started in the crystal's magnetic order, and no other was tried at the face.", "The moments are sizes, for each element's outermost atoms, however deep those lie. Each is within a sphere whose radius is about 0.4 of its atom's shortest bond, so a change in that bond at the face changes the value by that alone.", "The cut isn't flat, but goes round some atoms.", "The cut breaks 7.7 Fe–O (1.95 Å) bonds per nm², for the two new faces together.", "With a U, the d or f electrons at a face may have several states, and no other was sought.", "The slab is bare and stoichiometric. A learned potential (PET-OMat) chose its cut and starting positions, from which r²SCAN+U relaxed it, with its middle held. A reconstruction may have been missed.", "The remaining notes are on the crystal's structure and ground state.", "In our tests on oxides, the gap in r²SCAN with a U missed measured ones by 0.5 eV on average, and was about as often too wide as too narrow.", "r²SCAN+U can choose the wrong magnetic order, or give one to a crystal that really has none."], "caution": "Some of these results are doubtful; see the notes after them.", "structure": {"cell": {"a": 5.009, "b": 5.191, "c": 12.386, "beta": 105.5}, "sites": [["Fe", "4e", 0.1179, 0.2456, 0.0727], ["Se", "4e", 0.3184, 0.1437, 0.335], ["O", "4e", 0.0897, 0.0774, 0.21], ["O", "4e", 0.1127, 0.0612, 0.4243], ["O", "4e", 0.4823, 0.1255, 0.6522], ["F", "4e", 0.2371, 0.5644, 0.5075]], "relaxed_in": "r²SCAN+U (U = 2.5 eV on Fe)", "starting_structure": "a measured one from the Crystallography Open Database", "slab": {"atoms": 96, "thickness_A": 23.9, "surface_cell": {"a": 5.19, "b": 10.02, "gamma": 90.0}}}, "values": {"surface_energy_J_per_m2": 0.44, "ionisation_energy_eV": 6.91, "electron_affinity_eV": 4.15, "ionisation_energy_hse06_eV": 7.54, "electron_affinity_hse06_eV": 3.79, "gap_at_face_eV": 2.76, "tensile_surface_stress_averaged_over_directions_N_per_m": -0.3, "outer_atoms_move_out_from_slab_middle_A": {"O": -0.99}, "moment_within_spheres_of_topmost_atoms_μB": {"Fe": 3.96}, "their_moment_within_spheres_in_the_crystal_μB": {"Fe": 4.0}}, "ground_state": {"method": "r²SCAN+U", "program": "dft", "energy_above_hull_meV_per_atom": 0, "magnetic_order": "antiferromagnetic"}, "notes_on_the_results": {"notes": ["Relaxing moves O atoms by up to 2.2 Å, so the values are of a face that has rearranged, and may no longer end as it was cut."]}, "run_times": {"this_property": ["The learned potential PET-OMat, first guess at the structure, which DFT may not use (48 atoms): 15 s on 4 vCPUs (AMD EPYC).", "The learned potential PET-OMat, screening and relaxations of candidate slabs, 4 runs: from 3.1 min (at most 96 atoms, 1 face) to 21 min (at most 200 atoms, 8 faces) on 16 vCPUs, summing to 39 min.", "r²SCAN+U relaxation in a fixed cell, 8 runs (spin-polarised, cell with vacuum): from 62 s (48 atoms, 8 k-points, 6 steps) to 6.2 min (144 atoms, 4 k-points, 8 steps) on 16 vCPUs (AMD EPYC), summing to 29 min.", "r²SCAN+U single point, 15 runs (spin-polarised): from 16 s (48 atoms, 20 k-points) to 3.3 min (144 atoms, 8 k-points, cell with vacuum) on 16 vCPUs (AMD EPYC), summing to 18 min.", "r²SCAN+U single point with band energies, 5 runs (spin-polarised): from 13 s (48 atoms, 12 k-points, bands at 1 k-point) to 8.2 min (144 atoms, 8 k-points, bands at 18 k-points, cell with vacuum) on 16 vCPUs (AMD EPYC), summing to 28 min.", "HSE06 single point with band energies (48 atoms, 12 k-points, bands at 3 k-points, spin-polarised): 74 s on 32 vCPUs (AMD EPYC).", "HSE06 single point, 4 runs (spin-polarised, cell with vacuum): from 3.0 min (96 atoms, 2 k-points) to 5.3 min (96 atoms, 3 k-points) on 16 vCPUs (AMD EPYC), summing to 16 min.", "Together these used 35 vCPU-hours.", "These runs were for 4 cuts of its faces together."]}}